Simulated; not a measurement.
{"material": "amorphous Zr₀.₈Sc₀.₂O₁.₁₆N₀.₅ on GaN", "family": "amorphous insulators on GaN and silicon carbide", "design": {"channel": "GaN", "host": "Zr", "guest": "Sc", "share": 0.2, "nitrogen": 0.3}, "what": "one periodic stack of partly crystallised Zr₀.₈Sc₀.₂O₁.₁₆N₀.₅ and GaN(0001), with two interfaces", "formula": "Ga120Sc8Zr32H18N142O52", "method": "Quenched from the melt with the learned potential PET-MAD, and partly relaxed in r²SCAN with the channel's inner planes held. The barriers use this stack's line-up, HSE06 edges for the channel, and dielectric-dependent PBE0 edges for the vibrating glass. The channel is two mirrored halves, whose backs are capped with hydrogen and face each other across a gap.", "check_against_measurements": {"summary": "Barriers for holes were compared with 18 photoemission values from three groups, mostly of simple oxides on GaN. A change of insulator within one group's values was 0.63 eV off, against 1.03 eV for predicting no change, but among the metal oxides alone it was hardly better than predicting no change. Barriers for electrons failed the same check (1.6 eV off, no better than no change), and oxynitrides, the interface's own dipole and the other properties are unchecked.", "properties": {"barrier for holes": {"bar": "missed, with an error in a change of 0.63 eV, where 0.5 was allowed and predicting no change gives 1.03", "least_change_taken_as_resolved": "0.65 eV"}}, "failed": {"barrier for electrons": "an error in a change of 1.63 eV, against a bar of 0.50 and 1.60 for predicting no change"}}, "known_limit": "Against 12 measured cases on GaN and SiC, ten of this method's conduction edges were within about 0.8 eV, as often high as low. MgO's was about 3 eV too low, and that of an oxide of Al and Ti 1.5 eV too high. So a change in the barrier for electrons between insulators was no better than predicting none.", "caveats": ["By our own rule, a cell is partly crystallised if its cations' strongest Bragg peak is over half a perfect crystal's. Glassy ones have 0.15 to 0.4 of it, and some lie between.", "The hybrid's gaps of these glasses can miss those of real films by about 2 eV either way. Silica's is 9.9 eV against a measured 8.9 (Afanas'ev and Stesmans, 2000), and MgO's barriers on GaN are 2.3 eV for holes and 0.1 for electrons, against a measured 1.2 and 2.8 (Supardan and colleagues, 2019)."], "against_photoemission": "This very pair wasn't compared. In the check's ZrO₂ on GaN, the insulator's conduction edge over the channel's valence edge is 0.32 eV below one group's measured value, and the barrier for holes is 0.75 eV above one group's measured value. Nitrogen moves the valence edge, and this design may miss by another amount.", "quench_ps": 13.8, "partly_crystallised": true, "strongest_bragg_peak_of_the_cations": 0.578, "barriers_ev": {"electrons": 0.283, "holes": 0.42}, "r2scan_gap_at_one_k_point_ev": 2.275, "largest_force_left_ev_angstrom": 0.05, "structure_from_learned_potential": {"lattice_angstrom": [[9.567, 5.524, 0.0], [-9.567, 5.524, 0.0], [0.0, 0.0, 44.568]], "sites_fractional": [["Ga", 0.0016, 0.5042, 0.6262], ["Ga", 0.1724, 0.8388, 0.6285], ["Ga", 0.0086, 0.0091, 0.6308], ["Ga", 0.1692, 0.336, 0.626], ["Ga", 0.3413, 0.6754, 0.6263], ["Ga", 0.3387, 0.1758, 0.6318], ["Ga", 0.5071, 0.5044, 0.631], ["Ga", 0.6727, 0.8405, 0.6293], ["Ga", 0.5077, 0.0087, 0.6302], ["Ga", 0.675, 0.3401, 0.633], ["Ga", 0.8415, 0.6742, 0.6302], ["Ga", 0.8359, 0.1714, 0.6283], ["N", 0.1712, 0.6714, 0.614], ["N", 0.3385, 0.0086, 0.6161], ["N", 0.1736, 0.1718, 0.6145], ["N", 0.3408, 0.5057, 0.6155], ["N", 0.5069, 0.8414, 0.6144], ["N", 0.5074, 0.3385, 0.6166], ["N", 0.6723, 0.6707, 0.6157], ["N", 0.8412, 0.0063, 0.6147], ["N", 0.6711, 0.175, 0.615], ["N", 0.8353, 0.5059, 0.6152], ["N", 0.0056, 0.8401, 0.6156], ["N", 0.0024, 0.3372, 0.6139], ["Ga", 0.1672, 0.6677, 0.5704], ["Ga", 0.3345, 0.002, 0.5719], ["Ga", 0.1676, 0.1661, 0.5711], ["Ga", 0.3354, 0.5008, 0.571], ["Ga", 0.5019, 0.8354, 0.5709], ["Ga", 0.5013, 0.3337, 0.5724], ["Ga", 0.6674, 0.6669, 0.5718], ["Ga", 0.8347, 0.0008, 0.5713], ["Ga", 0.6671, 0.1682, 0.5715], ["Ga", 0.832, 0.5003, 0.5714], ["Ga", 0.0002, 0.8342, 0.5716], ["Ga", 0.9995, 0.3331, 0.5704], ["N", 0.0, 0.5, 0.5569], ["N", 0.1667, 0.8333, 0.5569], ["N", 0.0, 0.0, 0.5569], ["N", 0.1667, 0.3333, 0.5569], ["N", 0.3333, 0.6667, 0.5569], ["N", 0.3333, 0.1667, 0.5569], ["N", 0.5, 0.5, 0.5569], ["N", 0.6667, 0.8333, 0.5569], ["N", 0.5, 0.0, 0.5569], ["N", 0.6667, 0.3333, 0.5569], ["N", 0.8333, 0.6667, 0.5569], ["N", 0.8333, 0.1667, 0.5569], ["Ga", 0.0, 0.5, 0.513], ["Ga", 0.1667, 0.8333, 0.513], ["Ga", 0.0, 0.0, 0.513], ["Ga", 0.1667, 0.3333, 0.513], ["Ga", 0.3333, 0.6667, 0.513], ["Ga", 0.3333, 0.1667, 0.513], ["Ga", 0.5, 0.5, 0.513], ["Ga", 0.6667, 0.8333, 0.513], ["Ga", 0.5, 0.0, 0.513], ["Ga", 0.6667, 0.3333, 0.513], ["Ga", 0.8333, 0.6667, 0.513], ["Ga", 0.8333, 0.1667, 0.513], ["N", 0.1667, 0.6667, 0.4986], ["N", 0.3333, 1.0, 0.4986], ["N", 0.1667, 0.1667, 0.4986], ["N", 0.3333, 0.5, 0.4986], ["N", 0.5, 0.8333, 0.4986], ["N", 0.5, 0.3333, 0.4986], ["N", 0.6667, 0.6667, 0.4986], ["N", 0.8333, 1.0, 0.4986], ["N", 0.6667, 0.1667, 0.4986], ["N", 0.8333, 0.5, 0.4986], ["N", 0.0, 0.8333, 0.4986], ["N", 1.0, 0.3333, 0.4986], ["Ga", 0.1667, 0.6667, 0.4547], ["Ga", 0.3333, 1.0, 0.4547], ["Ga", 0.1667, 0.1667, 0.4547], ["Ga", 0.3333, 0.5, 0.4547], ["Ga", 0.5, 0.8333, 0.4547], ["Ga", 0.5, 0.3333, 0.4547], ["Ga", 0.6667, 0.6667, 0.4547], ["Ga", 0.8333, 1.0, 0.4547], ["Ga", 0.6667, 0.1667, 0.4547], ["Ga", 0.8333, 0.5, 0.4547], ["Ga", 0.0, 0.8333, 0.4547], ["Ga", 1.0, 0.3333, 0.4547], ["N", 0.0, 0.5, 0.4404], ["N", 0.1667, 0.8333, 0.4404], ["N", 0.0, 0.0, 0.4404], ["N", 0.1667, 0.3333, 0.4404], ["N", 0.3333, 0.6667, 0.4404], ["N", 0.3333, 0.1667, 0.4404], ["N", 0.5, 0.5, 0.4404], ["N", 0.6667, 0.8333, 0.4404], ["N", 0.5, 0.0, 0.4404], ["N", 0.6667, 0.3333, 0.4404], ["N", 0.8333, 0.6667, 0.4404], ["N", 0.8333, 0.1667, 0.4404], ["Ga", 0.0, 0.5, 0.3964], ["Ga", 0.1667, 0.8333, 0.3964], ["Ga", 0.0, 0.0, 0.3964], ["Ga", 0.1667, 0.3333, 0.3964], ["Ga", 0.3333, 0.6667, 0.3964], ["Ga", 0.3333, 0.1667, 0.3964], ["Ga", 0.5, 0.5, 0.3964], ["Ga", 0.6667, 0.8333, 0.3964], ["Ga", 0.5, 0.0, 0.3964], ["Ga", 0.6667, 0.3333, 0.3964], ["Ga", 0.8333, 0.6667, 0.3964], ["Ga", 0.8333, 0.1667, 0.3964], ["N", 0.1667, 0.6667, 0.3821], ["N", 0.3333, 1.0, 0.3821], ["N", 0.1667, 0.1667, 0.3821], ["N", 0.3333, 0.5, 0.3821], ["N", 0.5, 0.8333, 0.3821], ["N", 0.5, 0.3333, 0.3821], ["N", 0.6667, 0.6667, 0.3821], ["N", 0.8333, 1.0, 0.3821], ["N", 0.6667, 0.1667, 0.3821], ["N", 0.8333, 0.5, 0.3821], ["N", 0.0, 0.8333, 0.3821], ["N", 1.0, 0.3333, 0.3821], ["H", 0.3333, 1.0, 0.3592], ["H", 0.1667, 0.1667, 0.3592], ["H", 0.3333, 0.5, 0.3592], ["H", 0.5, 0.8333, 0.3592], ["H", 0.6667, 0.6667, 0.3592], ["H", 0.6667, 0.1667, 0.3592], ["H", 0.8333, 0.5, 0.3592], ["H", 0.0, 0.8333, 0.3592], ["H", 1.0, 0.3333, 0.3592], ["Ga", 0.9976, 0.4943, 0.0002], ["Ga", 0.1659, 0.8259, 0.9992], ["Ga", 0.0003, 0.9942, 0.0011], ["Ga", 0.1681, 0.328, 0.0015], ["Ga", 0.3313, 0.6586, 0.0018], ["Ga", 0.3352, 0.1642, 0.9984], ["Ga", 0.4987, 0.4951, 0.9978], ["Ga", 0.6645, 0.8289, 0.0002], ["Ga", 0.4988, 0.9948, 0.9995], ["Ga", 0.6658, 0.3305, 0.9988], ["Ga", 0.8319, 0.6601, 0.9994], ["Ga", 0.8281, 0.1578, 0.0012], ["N", 0.1646, 0.6605, 0.0149], ["N", 0.333, 0.9955, 0.0135], ["N", 0.167, 0.1609, 0.0142], ["N", 0.3335, 0.4937, 0.0148], ["N", 0.4994, 0.8302, 0.0142], ["N", 0.4987, 0.3298, 0.0142], ["N", 0.6645, 0.6623, 0.0136], ["N", 0.8331, 0.9944, 0.0146], ["N", 0.664, 0.162, 0.0139], ["N", 0.8315, 0.4951, 0.0146], ["N", 0.9995, 0.827, 0.0143], ["N", 0.9982, 0.3257, 0.0141], ["Ga", 0.1663, 0.6663, 0.0584], ["Ga", 0.3333, 0.9997, 0.0577], ["Ga", 0.1673, 0.166, 0.0582], ["Ga", 0.3342, 0.4992, 0.0584], ["Ga", 0.5004, 0.8336, 0.0583], ["Ga", 0.4999, 0.333, 0.0576], ["Ga", 0.6661, 0.6655, 0.0577], ["Ga", 0.8335, 0.9992, 0.0585], ["Ga", 0.666, 0.1664, 0.058], ["Ga", 0.8328, 0.4994, 0.0581], ["Ga", 1.0, 0.8319, 0.0581], ["Ga", 0.9999, 0.3328, 0.0582], ["N", 0.0, 0.5, 0.0726], ["N", 0.1667, 0.8333, 0.0726], ["N", 0.0, 0.0, 0.0726], ["N", 0.1667, 0.3333, 0.0726], ["N", 0.3333, 0.6667, 0.0726], ["N", 0.3333, 0.1667, 0.0726], ["N", 0.5, 0.5, 0.0726], ["N", 0.6667, 0.8333, 0.0726], ["N", 0.5, 0.0, 0.0726], ["N", 0.6667, 0.3333, 0.0726], ["N", 0.8333, 0.6667, 0.0726], ["N", 0.8333, 0.1667, 0.0726], ["Ga", 0.0, 0.5, 0.1165], ["Ga", 0.1667, 0.8333, 0.1165], ["Ga", 0.0, 0.0, 0.1165], ["Ga", 0.1667, 0.3333, 0.1165], ["Ga", 0.3333, 0.6667, 0.1165], ["Ga", 0.3333, 0.1667, 0.1165], ["Ga", 0.5, 0.5, 0.1165], ["Ga", 0.6667, 0.8333, 0.1165], ["Ga", 0.5, 0.0, 0.1165], ["Ga", 0.6667, 0.3333, 0.1165], ["Ga", 0.8333, 0.6667, 0.1165], ["Ga", 0.8333, 0.1667, 0.1165], ["N", 0.1667, 0.6667, 0.1309], ["N", 0.3333, 1.0, 0.1309], ["N", 0.1667, 0.1667, 0.1309], ["N", 0.3333, 0.5, 0.1309], ["N", 0.5, 0.8333, 0.1309], ["N", 0.5, 0.3333, 0.1309], ["N", 0.6667, 0.6667, 0.1309], ["N", 0.8333, 1.0, 0.1309], ["N", 0.6667, 0.1667, 0.1309], ["N", 0.8333, 0.5, 0.1309], ["N", 0.0, 0.8333, 0.1309], ["N", 1.0, 0.3333, 0.1309], ["Ga", 0.1667, 0.6667, 0.1748], ["Ga", 0.3333, 1.0, 0.1748], ["Ga", 0.1667, 0.1667, 0.1748], ["Ga", 0.3333, 0.5, 0.1748], ["Ga", 0.5, 0.8333, 0.1748], ["Ga", 0.5, 0.3333, 0.1748], ["Ga", 0.6667, 0.6667, 0.1748], ["Ga", 0.8333, 1.0, 0.1748], ["Ga", 0.6667, 0.1667, 0.1748], ["Ga", 0.8333, 0.5, 0.1748], ["Ga", 0.0, 0.8333, 0.1748], ["Ga", 1.0, 0.3333, 0.1748], ["N", 0.0, 0.5, 0.1892], ["N", 0.1667, 0.8333, 0.1892], ["N", 0.0, 0.0, 0.1892], ["N", 0.1667, 0.3333, 0.1892], ["N", 0.3333, 0.6667, 0.1892], ["N", 0.3333, 0.1667, 0.1892], ["N", 0.5, 0.5, 0.1892], ["N", 0.6667, 0.8333, 0.1892], ["N", 0.5, 0.0, 0.1892], ["N", 0.6667, 0.3333, 0.1892], ["N", 0.8333, 0.6667, 0.1892], ["N", 0.8333, 0.1667, 0.1892], ["Ga", 0.0, 0.5, 0.2331], ["Ga", 0.1667, 0.8333, 0.2331], ["Ga", 0.0, 0.0, 0.2331], ["Ga", 0.1667, 0.3333, 0.2331], ["Ga", 0.3333, 0.6667, 0.2331], ["Ga", 0.3333, 0.1667, 0.2331], ["Ga", 0.5, 0.5, 0.2331], ["Ga", 0.6667, 0.8333, 0.2331], ["Ga", 0.5, 0.0, 0.2331], ["Ga", 0.6667, 0.3333, 0.2331], ["Ga", 0.8333, 0.6667, 0.2331], ["Ga", 0.8333, 0.1667, 0.2331], ["N", 0.1667, 0.6667, 0.2475], ["N", 0.3333, 1.0, 0.2475], ["N", 0.1667, 0.1667, 0.2475], ["N", 0.3333, 0.5, 0.2475], ["N", 0.5, 0.8333, 0.2475], ["N", 0.5, 0.3333, 0.2475], ["N", 0.6667, 0.6667, 0.2475], ["N", 0.8333, 1.0, 0.2475], ["N", 0.6667, 0.1667, 0.2475], ["N", 0.8333, 0.5, 0.2475], ["N", 0.0, 0.8333, 0.2475], ["N", 1.0, 0.3333, 0.2475], ["H", 0.3333, 1.0, 0.2703], ["H", 0.1667, 0.1667, 0.2703], ["H", 0.3333, 0.5, 0.2703], ["H", 0.5, 0.8333, 0.2703], ["H", 0.6667, 0.6667, 0.2703], ["H", 0.6667, 0.1667, 0.2703], ["H", 0.8333, 0.5, 0.2703], ["H", 0.0, 0.8333, 0.2703], ["H", 1.0, 0.3333, 0.2703], ["O", 0.5895, 0.6771, 0.7378], ["O", 0.7327, 0.5031, 0.8462], ["O", 0.8234, 0.1622, 0.6699], ["N", 0.8132, 0.8769, 0.7814], ["O", 0.7308, 0.5561, 0.791], ["Zr", 0.1983, 0.2337, 0.7016], ["O", 0.2463, 0.9016, 0.7252], ["Zr", 0.3773, 0.5722, 0.751], ["O", 0.8672, 0.8419, 0.8425], ["O", 0.8444, 0.0754, 0.8419], ["N", 0.5122, 0.0117, 0.6724], ["O", 0.1635, 0.3461, 0.6678], ["O", 0.9019, 0.3902, 0.8439], ["Zr", 0.8344, 0.2198, 0.8139], ["O", 0.3438, 0.2188, 0.6731], ["O", 0.0112, 0.7298, 0.7859], ["Zr", 0.9837, 0.1166, 0.8781], ["Zr", 0.3597, 0.8576, 0.6939], ["Zr", 0.2235, 0.8016, 0.8675], ["O", 0.707, 0.0276, 0.725], ["O", 0.3675, 0.2912, 0.7313], ["N", 0.2159, 0.5844, 0.7778], ["N", 0.486, 0.3041, 0.9017], ["Zr", 0.8562, 0.6928, 0.8715], ["O", 0.3865, 0.4575, 0.7907], ["Zr", 0.1747, 0.7357, 0.7582], ["O", 0.8335, 0.9834, 0.9057], ["Zr", 0.3303, 0.3412, 0.9308], ["Zr", 0.3241, 0.1579, 0.8699], ["O", 0.5131, 0.1668, 0.7236], ["Sc", 0.5051, 0.6692, 0.8855], ["O", 0.0887, 0.5689, 0.7237], ["O", 0.0044, 0.5051, 0.6681], ["N", 0.162, 0.0766, 0.7858], ["O", 0.9987, 0.9746, 0.9584], ["N", 0.9915, 0.4784, 0.9577], ["Zr", 0.8212, 0.7001, 0.7565], ["Sc", 0.5233, 0.3437, 0.6996], ["O", 0.8628, 0.6841, 0.6734], ["O", 0.1438, 0.054, 0.7278], ["O", 0.9791, 0.7053, 0.7302], ["Zr", 0.1739, 0.5137, 0.6886], ["N", 0.0126, 0.2269, 0.7862], ["Sc", 0.1729, 0.4923, 0.8773], ["Zr", 0.6563, 0.486, 0.9326], ["N", 0.1687, 0.8162, 0.9559], ["N", 0.1657, 0.6605, 0.9043], ["O", 0.3969, 0.3059, 0.8368], ["O", 0.1262, 0.1138, 0.845], ["Zr", 0.7154, 0.8703, 0.8195], ["O", 0.3125, 0.9813, 0.9024], ["O", 0.6659, 0.1626, 0.9041], ["Zr", 0.0525, 0.8792, 0.6995], ["Zr", 0.9924, 0.0511, 0.7605], ["Zr", 0.0247, 0.3697, 0.7517], ["O", 0.8958, 0.3992, 0.7853], ["O", 0.3367, 0.4909, 0.8975], ["Zr", 0.3337, 0.7879, 0.9344], ["O", 0.7137, 0.5317, 0.7235], ["O", 0.1616, 0.3162, 0.9583], ["O", 0.6428, 0.197, 0.8364], ["Sc", 0.6743, 0.0026, 0.9279], ["N", 0.6474, 0.3248, 0.9566], ["N", 0.0277, 0.7131, 0.8462], ["N", 0.0342, 0.0307, 0.6734], ["N", 0.4879, 0.4803, 0.9549], ["O", 0.6624, 0.0283, 0.7967], ["O", 0.8551, 0.3364, 0.724], ["O", 0.4716, 0.1961, 0.7861], ["O", 0.6884, 0.6746, 0.9016], ["Zr", 0.6732, 0.1689, 0.6991], ["O", 0.339, 0.6582, 0.9609], ["Zr", 0.4726, 0.0545, 0.8107], ["O", 0.5295, 0.5111, 0.6735], ["O", 0.518, 0.7551, 0.7916], ["Zr", 0.9989, 0.633, 0.9329], ["Sc", 0.5611, 0.4809, 0.8194], ["O", 0.329, 0.9163, 0.7789], ["Zr", 0.3382, 0.1022, 0.7506], ["N", 0.8625, 0.8613, 0.7225], ["Sc", 0.6256, 0.8733, 0.7543], ["Zr", 0.1666, 0.9847, 0.9343], ["Zr", 0.3414, 0.6092, 0.8163], ["Zr", 0.8234, 0.8242, 0.9359], ["O", 0.9864, 0.82, 0.9058], ["N", 0.3007, 0.9944, 0.8407], ["N", 0.0168, 0.2983, 0.8951], ["Zr", 0.896, 0.546, 0.8147], ["O", 0.5097, 0.8301, 0.9065], ["O", 0.1724, 0.1388, 0.9014], ["N", 0.696, 0.3512, 0.6761], ["O", 0.18, 0.8354, 0.6705], ["O", 0.3309, 0.6819, 0.6692], ["Zr", 0.8737, 0.5095, 0.7022], ["Sc", 0.7338, 0.3266, 0.873], ["Zr", 0.9901, 0.3109, 0.9407], ["O", 0.6833, 0.8529, 0.9581], ["O", 0.5002, 0.9864, 0.9553], ["Zr", 0.6851, 0.686, 0.6947], ["O", 0.0, 0.1821, 0.725], ["N", 0.6931, 0.8415, 0.671], ["Zr", 0.2117, 0.263, 0.8098], ["N", 0.8272, 0.6562, 0.9562], ["N", 0.3256, 0.7032, 0.853], ["N", 0.3242, 0.1556, 0.9553], ["O", 0.2016, 0.4169, 0.8365], ["O", 0.3985, 0.7621, 0.7321], ["Sc", 0.089, 0.9223, 0.8206], ["O", 0.8232, 0.147, 0.9586], ["Zr", 0.5091, 0.166, 0.9319], ["O", 0.829, 0.5166, 0.9012], ["O", 0.5645, 0.6539, 0.8404], ["N", 0.2233, 0.4279, 0.7252], ["Zr", 0.8494, 0.013, 0.693]]}, "structure_after_r2scan": {"lattice_angstrom": [[9.567, 5.524, 0.0], [-9.567, 5.524, 0.0], [0.0, 0.0, 44.568]], "sites_fractional": [["Ga", 0.9998, 0.503, 0.6264], ["Ga", 0.1704, 0.8375, 0.6287], ["Ga", 0.0074, 0.0084, 0.6311], ["Ga", 0.1675, 0.3349, 0.6263], ["Ga", 0.3393, 0.674, 0.6268], ["Ga", 0.3368, 0.1748, 0.6319], ["Ga", 0.5051, 0.5027, 0.6308], ["Ga", 0.6709, 0.839, 0.6298], ["Ga", 0.5053, 0.0071, 0.6306], ["Ga", 0.6729, 0.3386, 0.6332], ["Ga", 0.8398, 0.6729, 0.6304], ["Ga", 0.8339, 0.1701, 0.6286], ["N", 0.1697, 0.6703, 0.6141], ["N", 0.3366, 0.0073, 0.6161], ["N", 0.1723, 0.1712, 0.6146], ["N", 0.3391, 0.5048, 0.6156], ["N", 0.5049, 0.8398, 0.6147], ["N", 0.5056, 0.3372, 0.6166], ["N", 0.6708, 0.6695, 0.6159], ["N", 0.8393, 0.0053, 0.615], ["N", 0.6693, 0.1734, 0.6152], ["N", 0.8339, 0.5048, 0.6153], ["N", 0.0038, 0.839, 0.6157], ["N", 0.0006, 0.336, 0.614], ["Ga", 0.167, 0.6676, 0.5706], ["Ga", 0.3343, 0.0019, 0.572], ["Ga", 0.1675, 0.166, 0.5712], ["Ga", 0.3351, 0.5008, 0.5712], ["Ga", 0.5017, 0.8353, 0.5711], ["Ga", 0.501, 0.3334, 0.5724], ["Ga", 0.6673, 0.6669, 0.5719], ["Ga", 0.8345, 0.0007, 0.5716], ["Ga", 0.6667, 0.168, 0.5717], ["Ga", 0.8317, 0.5001, 0.5715], ["Ga", 0.0, 0.8341, 0.5717], ["Ga", 0.9993, 0.3329, 0.5705], ["N", 0.0, 0.5, 0.5569], ["N", 0.1667, 0.8333, 0.5569], ["N", 0.0, 0.0, 0.5569], ["N", 0.1667, 0.3333, 0.5569], ["N", 0.3333, 0.6667, 0.5569], ["N", 0.3333, 0.1667, 0.5569], ["N", 0.5, 0.5, 0.5569], ["N", 0.6667, 0.8333, 0.5569], ["N", 0.5, 0.0, 0.5569], ["N", 0.6667, 0.3333, 0.5569], ["N", 0.8333, 0.6667, 0.5569], ["N", 0.8333, 0.1667, 0.5569], ["Ga", 0.0, 0.5, 0.513], ["Ga", 0.1667, 0.8333, 0.513], ["Ga", 0.0, 0.0, 0.513], ["Ga", 0.1667, 0.3333, 0.513], ["Ga", 0.3333, 0.6667, 0.513], ["Ga", 0.3333, 0.1667, 0.513], ["Ga", 0.5, 0.5, 0.513], ["Ga", 0.6667, 0.8333, 0.513], ["Ga", 0.5, 0.0, 0.513], ["Ga", 0.6667, 0.3333, 0.513], ["Ga", 0.8333, 0.6667, 0.513], ["Ga", 0.8333, 0.1667, 0.513], ["N", 0.1667, 0.6667, 0.4986], ["N", 0.3333, 1.0, 0.4986], ["N", 0.1667, 0.1667, 0.4986], ["N", 0.3333, 0.5, 0.4986], ["N", 0.5, 0.8333, 0.4986], ["N", 0.5, 0.3333, 0.4986], ["N", 0.6667, 0.6667, 0.4986], ["N", 0.8333, 1.0, 0.4986], ["N", 0.6667, 0.1667, 0.4986], ["N", 0.8333, 0.5, 0.4986], ["N", 0.0, 0.8333, 0.4986], ["N", 1.0, 0.3333, 0.4986], ["Ga", 0.1667, 0.6667, 0.4547], ["Ga", 0.3333, 1.0, 0.4547], ["Ga", 0.1667, 0.1667, 0.4547], ["Ga", 0.3333, 0.5, 0.4547], ["Ga", 0.5, 0.8333, 0.4547], ["Ga", 0.5, 0.3333, 0.4547], ["Ga", 0.6667, 0.6667, 0.4547], ["Ga", 0.8333, 1.0, 0.4547], ["Ga", 0.6667, 0.1667, 0.4547], ["Ga", 0.8333, 0.5, 0.4547], ["Ga", 0.0, 0.8333, 0.4547], ["Ga", 1.0, 0.3333, 0.4547], ["N", 0.0, 0.5, 0.4404], ["N", 0.1667, 0.8333, 0.4404], ["N", 0.0, 0.0, 0.4404], ["N", 0.1667, 0.3333, 0.4404], ["N", 0.3333, 0.6667, 0.4404], ["N", 0.3333, 0.1667, 0.4404], ["N", 0.5, 0.5, 0.4404], ["N", 0.6667, 0.8333, 0.4404], ["N", 0.5, 0.0, 0.4404], ["N", 0.6667, 0.3333, 0.4404], ["N", 0.8333, 0.6667, 0.4404], ["N", 0.8333, 0.1667, 0.4404], ["Ga", 0.0, 0.5, 0.3964], ["Ga", 0.1667, 0.8333, 0.3964], ["Ga", 0.0, 0.0, 0.3964], ["Ga", 0.1667, 0.3333, 0.3964], ["Ga", 0.3333, 0.6667, 0.3964], ["Ga", 0.3333, 0.1667, 0.3964], ["Ga", 0.5, 0.5, 0.3964], ["Ga", 0.6667, 0.8333, 0.3964], ["Ga", 0.5, 0.0, 0.3964], ["Ga", 0.6667, 0.3333, 0.3964], ["Ga", 0.8333, 0.6667, 0.3964], ["Ga", 0.8333, 0.1667, 0.3964], ["N", 0.1667, 0.6667, 0.3821], ["N", 0.3333, 1.0, 0.3821], ["N", 0.1667, 0.1667, 0.3821], ["N", 0.3333, 0.5, 0.3821], ["N", 0.5, 0.8333, 0.3821], ["N", 0.5, 0.3333, 0.3821], ["N", 0.6667, 0.6667, 0.3821], ["N", 0.8333, 1.0, 0.3821], ["N", 0.6667, 0.1667, 0.3821], ["N", 0.8333, 0.5, 0.3821], ["N", 0.0, 0.8333, 0.3821], ["N", 1.0, 0.3333, 0.3821], ["H", 0.3333, 1.0, 0.3592], ["H", 0.1667, 0.1667, 0.3592], ["H", 0.3333, 0.5, 0.3592], ["H", 0.5, 0.8333, 0.3592], ["H", 0.6667, 0.6667, 0.3592], ["H", 0.6667, 0.1667, 0.3592], ["H", 0.8333, 0.5, 0.3592], ["H", 0.0, 0.8333, 0.3592], ["H", 1.0, 0.3333, 0.3592], ["Ga", 0.9953, 0.4958, 0.0002], ["Ga", 0.1631, 0.8267, 0.999], ["Ga", 0.9976, 0.9947, 0.0012], ["Ga", 0.1659, 0.329, 0.0016], ["Ga", 0.3289, 0.66, 0.0019], ["Ga", 0.3323, 0.1646, 0.9983], ["Ga", 0.4957, 0.495, 0.9977], ["Ga", 0.6622, 0.8298, 0.0004], ["Ga", 0.4965, 0.9956, 0.9997], ["Ga", 0.6626, 0.3309, 0.9987], ["Ga", 0.829, 0.6609, 0.9993], ["Ga", 0.826, 0.1585, 0.0014], ["N", 0.1626, 0.6617, 0.015], ["N", 0.3307, 0.9961, 0.0135], ["N", 0.1644, 0.1617, 0.0143], ["N", 0.3314, 0.4949, 0.0148], ["N", 0.4974, 0.831, 0.0144], ["N", 0.496, 0.3301, 0.0143], ["N", 0.6618, 0.6628, 0.0137], ["N", 0.8311, 0.9952, 0.0148], ["N", 0.6618, 0.1625, 0.014], ["N", 0.8289, 0.4955, 0.0146], ["N", 0.9972, 0.8277, 0.0145], ["N", 0.9962, 0.3269, 0.0141], ["Ga", 0.1659, 0.6664, 0.0584], ["Ga", 0.3329, 0.9998, 0.0576], ["Ga", 0.1671, 0.1659, 0.0582], ["Ga", 0.3341, 0.4994, 0.0584], ["Ga", 0.5001, 0.8337, 0.0583], ["Ga", 0.4994, 0.3331, 0.0576], ["Ga", 0.6659, 0.6656, 0.0576], ["Ga", 0.8333, 0.9993, 0.0585], ["Ga", 0.6655, 0.1666, 0.058], ["Ga", 0.8324, 0.4995, 0.058], ["Ga", 0.9997, 0.8319, 0.058], ["Ga", 0.9997, 0.333, 0.0582], ["N", 0.0, 0.5, 0.0726], ["N", 0.1667, 0.8333, 0.0726], ["N", 0.0, 0.0, 0.0726], ["N", 0.1667, 0.3333, 0.0726], ["N", 0.3333, 0.6667, 0.0726], ["N", 0.3333, 0.1667, 0.0726], ["N", 0.5, 0.5, 0.0726], ["N", 0.6667, 0.8333, 0.0726], ["N", 0.5, 0.0, 0.0726], ["N", 0.6667, 0.3333, 0.0726], ["N", 0.8333, 0.6667, 0.0726], ["N", 0.8333, 0.1667, 0.0726], ["Ga", 0.0, 0.5, 0.1165], ["Ga", 0.1667, 0.8333, 0.1165], ["Ga", 0.0, 0.0, 0.1165], ["Ga", 0.1667, 0.3333, 0.1165], ["Ga", 0.3333, 0.6667, 0.1165], ["Ga", 0.3333, 0.1667, 0.1165], ["Ga", 0.5, 0.5, 0.1165], ["Ga", 0.6667, 0.8333, 0.1165], ["Ga", 0.5, 0.0, 0.1165], ["Ga", 0.6667, 0.3333, 0.1165], ["Ga", 0.8333, 0.6667, 0.1165], ["Ga", 0.8333, 0.1667, 0.1165], ["N", 0.1667, 0.6667, 0.1309], ["N", 0.3333, 1.0, 0.1309], ["N", 0.1667, 0.1667, 0.1309], ["N", 0.3333, 0.5, 0.1309], ["N", 0.5, 0.8333, 0.1309], ["N", 0.5, 0.3333, 0.1309], ["N", 0.6667, 0.6667, 0.1309], ["N", 0.8333, 1.0, 0.1309], ["N", 0.6667, 0.1667, 0.1309], ["N", 0.8333, 0.5, 0.1309], ["N", 0.0, 0.8333, 0.1309], ["N", 1.0, 0.3333, 0.1309], ["Ga", 0.1667, 0.6667, 0.1748], ["Ga", 0.3333, 1.0, 0.1748], ["Ga", 0.1667, 0.1667, 0.1748], ["Ga", 0.3333, 0.5, 0.1748], ["Ga", 0.5, 0.8333, 0.1748], ["Ga", 0.5, 0.3333, 0.1748], ["Ga", 0.6667, 0.6667, 0.1748], ["Ga", 0.8333, 1.0, 0.1748], ["Ga", 0.6667, 0.1667, 0.1748], ["Ga", 0.8333, 0.5, 0.1748], ["Ga", 0.0, 0.8333, 0.1748], ["Ga", 1.0, 0.3333, 0.1748], ["N", 0.0, 0.5, 0.1892], ["N", 0.1667, 0.8333, 0.1892], ["N", 0.0, 0.0, 0.1892], ["N", 0.1667, 0.3333, 0.1892], ["N", 0.3333, 0.6667, 0.1892], ["N", 0.3333, 0.1667, 0.1892], ["N", 0.5, 0.5, 0.1892], ["N", 0.6667, 0.8333, 0.1892], ["N", 0.5, 0.0, 0.1892], ["N", 0.6667, 0.3333, 0.1892], ["N", 0.8333, 0.6667, 0.1892], ["N", 0.8333, 0.1667, 0.1892], ["Ga", 0.0, 0.5, 0.2331], ["Ga", 0.1667, 0.8333, 0.2331], ["Ga", 0.0, 0.0, 0.2331], ["Ga", 0.1667, 0.3333, 0.2331], ["Ga", 0.3333, 0.6667, 0.2331], ["Ga", 0.3333, 0.1667, 0.2331], ["Ga", 0.5, 0.5, 0.2331], ["Ga", 0.6667, 0.8333, 0.2331], ["Ga", 0.5, 0.0, 0.2331], ["Ga", 0.6667, 0.3333, 0.2331], ["Ga", 0.8333, 0.6667, 0.2331], ["Ga", 0.8333, 0.1667, 0.2331], ["N", 0.1667, 0.6667, 0.2475], ["N", 0.3333, 1.0, 0.2475], ["N", 0.1667, 0.1667, 0.2475], ["N", 0.3333, 0.5, 0.2475], ["N", 0.5, 0.8333, 0.2475], ["N", 0.5, 0.3333, 0.2475], ["N", 0.6667, 0.6667, 0.2475], ["N", 0.8333, 1.0, 0.2475], ["N", 0.6667, 0.1667, 0.2475], ["N", 0.8333, 0.5, 0.2475], ["N", 0.0, 0.8333, 0.2475], ["N", 1.0, 0.3333, 0.2475], ["H", 0.3333, 1.0, 0.2703], ["H", 0.1667, 0.1667, 0.2703], ["H", 0.3333, 0.5, 0.2703], ["H", 0.5, 0.8333, 0.2703], ["H", 0.6667, 0.6667, 0.2703], ["H", 0.6667, 0.1667, 0.2703], ["H", 0.8333, 0.5, 0.2703], ["H", 0.0, 0.8333, 0.2703], ["H", 1.0, 0.3333, 0.2703], ["O", 0.5849, 0.6736, 0.7383], ["O", 0.7239, 0.5044, 0.8466], ["O", 0.8183, 0.1597, 0.6701], ["N", 0.8046, 0.874, 0.7812], ["O", 0.7208, 0.5533, 0.7912], ["Zr", 0.192, 0.2302, 0.7018], ["O", 0.2382, 0.897, 0.7254], ["Zr", 0.3709, 0.5679, 0.7515], ["O", 0.8617, 0.8435, 0.8427], ["O", 0.8374, 0.0766, 0.8421], ["N", 0.5065, 0.0091, 0.6727], ["O", 0.1585, 0.3436, 0.6678], ["O", 0.8882, 0.3867, 0.8444], ["Zr", 0.8224, 0.2182, 0.8144], ["O", 0.3392, 0.2169, 0.673], ["O", 0.0016, 0.7267, 0.7862], ["Zr", 0.9768, 0.1178, 0.878], ["Zr", 0.354, 0.8555, 0.6942], ["Zr", 0.2167, 0.8023, 0.8672], ["O", 0.7037, 0.0276, 0.7257], ["O", 0.3618, 0.2872, 0.7311], ["N", 0.2056, 0.5794, 0.7774], ["N", 0.4839, 0.305, 0.9016], ["Zr", 0.848, 0.6929, 0.8716], ["O", 0.3785, 0.4564, 0.791], ["Zr", 0.1635, 0.7325, 0.7585], ["O", 0.8286, 0.986, 0.9062], ["Zr", 0.3236, 0.3432, 0.9307], ["Zr", 0.3179, 0.1583, 0.8696], ["O", 0.506, 0.1605, 0.7236], ["Sc", 0.4989, 0.672, 0.8852], ["O", 0.0842, 0.569, 0.7232], ["O", 0.9988, 0.5019, 0.6681], ["N", 0.1523, 0.0756, 0.7862], ["O", 0.9932, 0.974, 0.9589], ["N", 0.9868, 0.4806, 0.9579], ["Zr", 0.8094, 0.6946, 0.7564], ["Sc", 0.5174, 0.3408, 0.6997], ["O", 0.8582, 0.6818, 0.6734], ["O", 0.1365, 0.0502, 0.7282], ["O", 0.9704, 0.7014, 0.7305], ["Zr", 0.1681, 0.5101, 0.6887], ["N", 0.0039, 0.225, 0.7865], ["Sc", 0.1664, 0.4926, 0.8776], ["Zr", 0.6513, 0.4864, 0.933], ["N", 0.1622, 0.817, 0.9559], ["N", 0.1607, 0.6622, 0.9044], ["O", 0.3887, 0.3071, 0.8371], ["O", 0.1192, 0.1131, 0.8453], ["Zr", 0.7084, 0.87, 0.819], ["O", 0.3077, 0.9826, 0.903], ["O", 0.66, 0.163, 0.9045], ["Zr", 0.0457, 0.8758, 0.6999], ["Zr", 0.9836, 0.0492, 0.7608], ["Zr", 0.0176, 0.3678, 0.7523], ["O", 0.8888, 0.3972, 0.7858], ["O", 0.3323, 0.4937, 0.8978], ["Zr", 0.3289, 0.7909, 0.9342], ["O", 0.7059, 0.5277, 0.7232], ["O", 0.1583, 0.3192, 0.9588], ["O", 0.6304, 0.1951, 0.8369], ["Sc", 0.6698, 0.005, 0.928], ["N", 0.6411, 0.3247, 0.9568], ["N", 0.0199, 0.7119, 0.8465], ["N", 0.0291, 0.0289, 0.6736], ["N", 0.4817, 0.4798, 0.955], ["O", 0.6514, 0.0246, 0.7976], ["O", 0.8488, 0.3367, 0.7245], ["O", 0.4615, 0.1909, 0.7862], ["O", 0.6814, 0.6765, 0.9019], ["Zr", 0.6682, 0.1673, 0.6994], ["O", 0.3316, 0.6614, 0.9611], ["Zr", 0.4631, 0.0495, 0.8108], ["O", 0.5253, 0.5085, 0.6732], ["O", 0.5081, 0.7523, 0.7914], ["Zr", 0.9939, 0.6335, 0.9328], ["Sc", 0.553, 0.4822, 0.8199], ["O", 0.3182, 0.9114, 0.7793], ["Zr", 0.3314, 0.0988, 0.7508], ["N", 0.8557, 0.8577, 0.7221], ["Sc", 0.61, 0.8692, 0.754], ["Zr", 0.16, 0.9861, 0.9343], ["Zr", 0.3317, 0.6086, 0.8163], ["Zr", 0.8172, 0.8252, 0.9358], ["O", 0.979, 0.8218, 0.906], ["N", 0.2913, 0.9936, 0.8408], ["N", 0.0133, 0.2999, 0.8959], ["Zr", 0.886, 0.5438, 0.8149], ["O", 0.5049, 0.8324, 0.9072], ["O", 0.1689, 0.142, 0.9016], ["N", 0.6904, 0.3479, 0.6763], ["O", 0.175, 0.8335, 0.6705], ["O", 0.3252, 0.6797, 0.6695], ["Zr", 0.87, 0.5088, 0.7022], ["Sc", 0.7205, 0.3257, 0.8732], ["Zr", 0.9856, 0.3125, 0.9411], ["O", 0.6796, 0.8543, 0.9587], ["O", 0.4956, 0.9883, 0.9559], ["Zr", 0.6771, 0.6822, 0.6948], ["O", 0.9946, 0.1807, 0.7251], ["N", 0.6859, 0.8389, 0.6716], ["Zr", 0.2029, 0.2622, 0.8101], ["N", 0.821, 0.656, 0.9563], ["N", 0.3197, 0.7043, 0.8532], ["N", 0.3179, 0.1559, 0.9553], ["O", 0.1933, 0.4178, 0.8368], ["O", 0.3985, 0.7627, 0.7323], ["Sc", 0.0778, 0.9207, 0.821], ["O", 0.8195, 0.1491, 0.9591], ["Zr", 0.5025, 0.1662, 0.9318], ["O", 0.8225, 0.5178, 0.9013], ["O", 0.5575, 0.6553, 0.8405], ["N", 0.2182, 0.4254, 0.7252], ["Zr", 0.8437, 0.0105, 0.6931]]}, "definitions": "The barrier for holes is the channel's valence edge less the insulator's, and that for electrons is the insulator's conduction edge less the channel's. By our own rule, the glass's valence edge passes over one filled level for every 20 anions, which in oxides usually puts it 0.2 to 0.7 eV under the highest, and with nitrogen can put it further. Its conduction edge passes over up to as many empty levels that are spread over fewer than ten atoms.", "run_times": ["r²SCAN and HSE06 on the channel's crystal (4 atoms): 11 s on 16 vCPUs (Intel Xeon).", "melt, quench and vibrations of the glass with PET-MAD, 6 runs (106 atoms): 1,430 to 2,281 s each on 4 vCPUs (AMD EPYC, Intel Xeon).", "r²SCAN relaxation of the glass in the DFT code, 6 runs (106 atoms): 239 to 864 s each on 16 vCPUs (Intel Xeon).", "levels of the glass in the DFT code, once with HSE06 and twice with dielectric-dependent PBE0, 6 runs (106 atoms): 340 to 555 s each on 16 vCPUs (Intel Xeon).", "melt and quench of the insulator on the channel with PET-MAD, 10 runs (282 atoms): 1,358 to 2,262 s each on 16 vCPUs (AMD EPYC).", "r²SCAN relaxation of the stack in the DFT code, 10 runs (372 atoms): 387 to 664 s each on 16 vCPUs (Intel Xeon)."]}